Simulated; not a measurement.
{"series": "Ions by the loss of F from SbFClₙ, in the gas", "what_changes": "the number of Cl ligands, n", "about": "These values are gathered from the members' own records, and the series may have further members that aren't given here. A pair of members is compared in the methods that have both. The methods disagree on it if two put it in opposite orders, each by more than any stated margin, and it's otherwise too close to tell if one is within that margin. Signs are counted likewise. A percentage is null where the mean size is within the margin. Agreement between methods doesn't show that they're right.", "quantities": [{"quantity": "the threshold at 0 K of dissociative attachment, with the electron on what is lost, in eV", "methods_and_checks": ["A threshold is the least energy that an electron has to bring for the parts at rest, with no barrier or resonance calculated, and a negative one means that the step gives out energy. Single points in PySCF, in a triple-zeta basis with diffuse functions (quadruple zeta for CCSD(T)), on ωB97X-D3(BJ) structures, with a shared spin–orbit shift and, unless the value is vertical, zero-point energy. A member may never have been made. Each ion has the lowest form that any start reached. Other isomers weren't searched for, and may lie lower. Thresholds of attachment aren't checked against measurements."], "members": [{"member": "e⁻ + SbF → Sb + F⁻", "ωB97M-V": 0.83, "PBE0-D3(BJ)": 0.85, "r²SCAN-D4": 0.92, "B2GP-PLYP-D3(BJ)": 0.76, "CCSD(T)": 0.73}, {"member": "e⁻ + SbFCl → SbCl + F⁻", "ωB97M-V": 1.02, "PBE0-D3(BJ)": 1.03, "r²SCAN-D4": 1.1, "B2GP-PLYP-D3(BJ)": 0.97, "CCSD(T)": 1.01}, {"member": "e⁻ + SbFCl2 → SbCl2 + F⁻", "ωB97M-V": 1.26, "PBE0-D3(BJ)": 1.26, "r²SCAN-D4": 1.35, "B2GP-PLYP-D3(BJ)": 1.24, "CCSD(T)": 1.35}], "agreement": {"margin": 0.05, "all methods": {"on_each_member's_sign": {"agree": 3, "disagree": 0}, "on_each_pair's_order": {"agree": 3, "disagree": 0}}, "PBE0-D3(BJ) against ωB97M-V": {"on_each_member's_sign": {"agree": 3, "disagree": 0}, "on_each_pair's_order": {"agree": 3, "disagree": 0}, "mean_difference": 0.01, "mean_absolute_difference_as_percent_of_the_mean_size": 1.0, "mean_absolute_difference_in_changes_between_members_as_percent_of_their_mean_size": 4.7}, "r²SCAN-D4 against ωB97M-V": {"on_each_member's_sign": {"agree": 3, "disagree": 0}, "on_each_pair's_order": {"agree": 3, "disagree": 0}, "mean_difference": 0.0867, "mean_absolute_difference_as_percent_of_the_mean_size": 8.4, "mean_absolute_difference_in_changes_between_members_as_percent_of_their_mean_size": 2.3}, "B2GP-PLYP-D3(BJ) against ωB97M-V": {"on_each_member's_sign": {"agree": 3, "disagree": 0}, "on_each_pair's_order": {"agree": 3, "disagree": 0}, "mean_difference": -0.0467, "mean_absolute_difference_as_percent_of_the_mean_size": 4.5, "mean_absolute_difference_in_changes_between_members_as_percent_of_their_mean_size": 11.6}, "CCSD(T) against ωB97M-V": {"on_each_member's_sign": {"agree": 3, "disagree": 0}, "on_each_pair's_order": {"agree": 3, "disagree": 0}, "mean_difference": -0.00667, "mean_absolute_difference_as_percent_of_the_mean_size": 6.4, "mean_absolute_difference_in_changes_between_members_as_percent_of_their_mean_size": 44.2}}}, {"quantity": "the threshold at 0 K of dissociative ionisation, in eV", "methods_and_checks": ["A threshold is the least energy that an electron has to bring for the parts at rest, with no barrier or resonance calculated, and a negative one means that the step gives out energy. Single points in PySCF, in a triple-zeta basis with diffuse functions (quadruple zeta for CCSD(T)), on ωB97X-D3(BJ) structures, with a shared spin–orbit shift and, unless the value is vertical, zero-point energy. A member may never have been made. Each ion has the lowest form that any start reached. Other isomers weren't searched for, and may lie lower. The check that follows covers only the members that are marked as within it. On 16 measured thresholds of dissociative ionisation (of halomethanes, three hydrides and three carbonyls), ωB97M-V is off by a mean of 0.25 eV (2.1%), which passes the limit of 3% that was set beforehand, as do its trends."], "members": [{"member": "e⁻ + SbF → Sb⁺ + F + 2 e⁻", "note": "One determinant may give only part of the spin–orbit lowering of the free Sb⁺, so thresholds that produce it may be too high.", "ωB97M-V": 12.75, "PBE0-D3(BJ)": 12.81, "r²SCAN-D4": 13.08, "B2GP-PLYP-D3(BJ)": 12.73, "CCSD(T)": 12.78}, {"member": "e⁻ + SbFCl → SbCl⁺ + F + 2 e⁻", "ωB97M-V": 12.71, "PBE0-D3(BJ)": 12.67, "r²SCAN-D4": 12.86, "B2GP-PLYP-D3(BJ)": 12.67, "CCSD(T)": 12.73}, {"member": "e⁻ + SbFCl2 → SbCl2⁺ + F + 2 e⁻", "ωB97M-V": 12.93, "PBE0-D3(BJ)": 12.81, "r²SCAN-D4": 12.97, "B2GP-PLYP-D3(BJ)": 12.87, "CCSD(T)": 12.97}], "agreement": {"margin": 0.05, "all methods": {"on_each_member's_sign": {"agree": 3, "disagree": 0}, "on_each_pair's_order": {"agree": 1, "disagree": 1, "too_close_to_tell": 1}}, "PBE0-D3(BJ) against ωB97M-V": {"on_each_member's_sign": {"agree": 3, "disagree": 0}, "on_each_pair's_order": {"agree": 1, "disagree": 0, "too_close_to_tell": 2}, "mean_difference": -0.0333, "mean_absolute_difference_as_percent_of_the_mean_size": 0.6, "mean_absolute_difference_in_changes_between_members_as_percent_of_their_mean_size": 81.8}, "r²SCAN-D4 against ωB97M-V": {"on_each_member's_sign": {"agree": 3, "disagree": 0}, "on_each_pair's_order": {"agree": 1, "disagree": 1, "too_close_to_tell": 1}, "mean_difference": 0.173, "mean_absolute_difference_as_percent_of_the_mean_size": 1.4, "mean_absolute_difference_in_changes_between_members_as_percent_of_their_mean_size": 131.8}, "B2GP-PLYP-D3(BJ) against ωB97M-V": {"on_each_member's_sign": {"agree": 3, "disagree": 0}, "on_each_pair's_order": {"agree": 2, "disagree": 0, "too_close_to_tell": 1}, "mean_difference": -0.04, "mean_absolute_difference_as_percent_of_the_mean_size": 0.3, "mean_absolute_difference_in_changes_between_members_as_percent_of_their_mean_size": 18.2}, "CCSD(T) against ωB97M-V": {"on_each_member's_sign": {"agree": 3, "disagree": 0}, "on_each_pair's_order": {"agree": 2, "disagree": 0, "too_close_to_tell": 1}, "mean_difference": 0.03, "mean_absolute_difference_as_percent_of_the_mean_size": 0.2, "mean_absolute_difference_in_changes_between_members_as_percent_of_their_mean_size": 9.1}}}, {"quantity": "the threshold at 0 K of dissociative attachment, with the electron on what remains, in eV", "methods_and_checks": ["A threshold is the least energy that an electron has to bring for the parts at rest, with no barrier or resonance calculated, and a negative one means that the step gives out energy. Single points in PySCF, in a triple-zeta basis with diffuse functions (quadruple zeta for CCSD(T)), on ωB97X-D3(BJ) structures, with a shared spin–orbit shift and, unless the value is vertical, zero-point energy. A member may never have been made. Each ion has the lowest form that any start reached. Other isomers weren't searched for, and may lie lower. Thresholds of attachment aren't checked against measurements."], "members": [{"member": "e⁻ + SbF → Sb⁻ + F", "ωB97M-V": 3.1, "PBE0-D3(BJ)": 3.02, "r²SCAN-D4": 3.13, "B2GP-PLYP-D3(BJ)": 3.15, "CCSD(T)": 3.1}, {"member": "e⁻ + SbFCl → SbCl⁻ + F", "ωB97M-V": 2.8, "PBE0-D3(BJ)": 2.76, "r²SCAN-D4": 2.93, "B2GP-PLYP-D3(BJ)": 2.85, "CCSD(T)": 2.84}, {"member": "e⁻ + SbFCl2 → SbCl2⁻ + F", "note": "The methods disagree on the spin of SbCl2⁻: the triplet is lower in PBE0-D3(BJ) and r²SCAN-D4, by up to 0.10 eV. The relaxed SbCl2⁻ is taken as the singlet in every method.", "ωB97M-V": 2.71, "PBE0-D3(BJ)": 2.69, "r²SCAN-D4": 2.9, "B2GP-PLYP-D3(BJ)": 2.77, "CCSD(T)": 2.8}], "agreement": {"margin": 0.05, "all methods": {"on_each_member's_sign": {"agree": 3, "disagree": 0}, "on_each_pair's_order": {"agree": 2, "disagree": 0, "too_close_to_tell": 1}}, "PBE0-D3(BJ) against ωB97M-V": {"on_each_member's_sign": {"agree": 3, "disagree": 0}, "on_each_pair's_order": {"agree": 3, "disagree": 0}, "mean_difference": -0.0467, "mean_absolute_difference_as_percent_of_the_mean_size": 1.6, "mean_absolute_difference_in_changes_between_members_as_percent_of_their_mean_size": 15.4}, "r²SCAN-D4 against ωB97M-V": {"on_each_member's_sign": {"agree": 3, "disagree": 0}, "on_each_pair's_order": {"agree": 2, "disagree": 0, "too_close_to_tell": 1}, "mean_difference": 0.117, "mean_absolute_difference_as_percent_of_the_mean_size": 4.1, "mean_absolute_difference_in_changes_between_members_as_percent_of_their_mean_size": 41.0}, "B2GP-PLYP-D3(BJ) against ωB97M-V": {"on_each_member's_sign": {"agree": 3, "disagree": 0}, "on_each_pair's_order": {"agree": 3, "disagree": 0}, "mean_difference": 0.0533, "mean_absolute_difference_as_percent_of_the_mean_size": 1.9, "mean_absolute_difference_in_changes_between_members_as_percent_of_their_mean_size": 2.6}, "CCSD(T) against ωB97M-V": {"on_each_member's_sign": {"agree": 3, "disagree": 0}, "on_each_pair's_order": {"agree": 2, "disagree": 0, "too_close_to_tell": 1}, "mean_difference": 0.0433, "mean_absolute_difference_as_percent_of_the_mean_size": 1.5, "mean_absolute_difference_in_changes_between_members_as_percent_of_their_mean_size": 23.1}}}]}